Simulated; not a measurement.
{"material": "amorphous Ge₃₈As₂₈Se₃₄", "nominal_atomic_percent": {"As": 28.0, "Ge": 38.0, "Se": 34.0}, "how_its_cells_were_made": "A learned potential (a NEP) cooled 6 melts of about 100 atoms (starting temperature 1200 K) at 0.7 K/ps, under 0.3 GPa, and another, PET-MAD, annealed them. VASP, in r²SCAN+rVV10 without spin, then relaxed each glass's atoms and volume at 0 K. The melts were cooled under a load, which was chosen to bring six trial glasses near their measured densities. So fast a quench leaves more disorder than a real glass has, and the composition may really crystallise or unmix.", "cells": 6, "density": {"method": "The volume that VASP's r²SCAN+rVV10 gave after the learned potential's quench.", "known_error": "It was about 4% under the measured density in 32 chalcogenide glasses and films.", "g_per_cm3": 4.8}, "thermal_conductivity": {"method": "Calculated by the harmonic theory of Allen and Feldman, in r²SCAN+rVV10 without spin, by our plane-wave PAW DFT code. That relaxed each cell's atoms again at its volume, to 0.003 eV/Å, and found its force constants by perturbation theory, at 300 eV and Γ. They were interpolated to 4×4×4 wavevectors, with the long-ranged forces of the Born charges. Those forces are left out in cells 3 and 4, where the filled and empty levels at that k-point, which may be a defect's, lie within 0.5 eV, and the levels there are smeared by 0.05 eV. A mode's diffusivity sums its couplings to the others by the heat flux, and we gave that sum's delta function a Gaussian's standard deviation of 0.45 to 0.47 meV, which is four spacings of the lower half of the modes. The modes have Bose–Einstein statistics, and the structure is frozen at every temperature. Anharmonicity, the long free paths of sound waves, any electrons' heat and a film's interfaces are left out.", "known_error": "It usually reads low, and it failed its check on changes. For about 35 chalcogenide glasses and films at room temperature, it gave a median of about 0.75 of the measured value, and 0.6 to 1.15 for eight in ten. Most bulk selenides read about 0.7, as did Ge₂Sb₂Te₅, the best-measured film, while one laboratory's films and two Te-rich glasses mostly read high. It followed the changes among bulk Ge–Ga–Se glasses, but among like tellurides it did worse than assuming none. Other temperatures are unchecked, and many such glasses soften or crystallise below 600 K.", "numerical_tests": "In tests on about ten chalcogenide cells, another k-point moved the value at 300 K by up to 4%, and the recommended 500 eV by about 1% at most. Leaving out the Born charges' forces lowered it by 2 to 6%. VASP's force constants, with our own sum, gave 7% more in one cell. Twice the atoms moved GeSe₂'s by −1 ± 3%.", "cautions": ["Some of these results are doubtful; see the notes after them."], "at_300_k_w_per_m_k": 0.202, "its_standard_error_over_the_cells": 0.002, "by_cell_at_300_k_w_per_m_k": {"1": 0.203, "2": 0.2, "3": 0.2, "4": 0.207, "5": 0.204, "6": 0.196}, "thermal_diffusivity_at_300_k_mm2_per_s": 0.134, "by_temperature_w_per_m_k": {"100 K": 0.178, "150 K": 0.191, "200 K": 0.197, "250 K": 0.2, "300 K": 0.202, "400 K": 0.203, "500 K": 0.204, "600 K": 0.205}, "notes_on_the_results": {"cautions": ["In cell 4, some interpolated modes away from Γ are imaginary, and are left out."]}}, "minimum_thermal_conductivity": {"method": "Cahill and Pohl's formula, for comparison, with the speeds of sound from Voigt's averages of VASP's r²SCAN+rVV10 elastic constants. For those a learned potential proposed how the ions follow a strain.", "known_error": "It reads high. For about 35 chalcogenides, the value at 300 K was a median 1.3 times the measured one, and 1.1 to 2.1 for eight in ten. Such cells' Young's moduli average about 14% under the measured ones, so the speeds are probably a little low.", "longitudinal_and_transverse_speeds_km_per_s": [2.96, 1.65], "at_300_k_w_per_m_k": 0.39, "at_high_temperature_w_per_m_k": 0.4}, "thermodynamics": {"method": "Our harmonic sums over the same r²SCAN+rVV10 modes of our DFT code, at constant volume.", "known_error": "They weren't checked against measurements. They leave out anharmonicity, expansion, the glass transition and the configurational entropy.", "heat_capacity_j_per_g_k": {"100 K": 0.223, "150 K": 0.271, "200 K": 0.294, "250 K": 0.306, "300 K": 0.313, "400 K": 0.321, "500 K": 0.324, "600 K": 0.326}, "vibrational_entropy_at_300_k_j_per_k_and_mole_of_atoms": 38.4, "zero_point_energy_mev_per_atom": 28.1}, "vibrations": {"method": "Our sums over the same harmonic r²SCAN+rVV10 modes and Allen–Feldman diffusivities of our DFT code, with the cells pooled. A participation ratio is 1 where all atoms share a mode's energy equally.", "known_error": "They weren't checked against measurements. In four cells of various glasses, VASP's wavenumbers agreed within about 5 cm⁻¹ (root mean square). So small a cell describes the lowest band poorly, and overstates a localised mode's participation ratio.", "columns": ["per cent of the modes", "their mean diffusivity in mm²/s", "per cent of the conductivity at 300 K", "their mean participation ratio at Γ", "per cent of the infrared intensity at Γ, by the Born charges of cells 1, 2, 5 and 6"], "by_wavenumber_per_cm": {"0 to 20": [0.9, 0.981, 6.6, 0.25, 0.1], "20 to 40": [5.3, 0.389, 16.2, 0.45, 1.0], "40 to 60": [8.9, 0.276, 19.2, 0.46, 2.3], "60 to 80": [10.7, 0.222, 18.6, 0.49, 4.2], "80 to 100": [10.7, 0.178, 14.8, 0.5, 5.1], "100 to 120": [8.5, 0.137, 9.0, 0.47, 3.9], "120 to 140": [5.4, 0.085, 3.5, 0.33, 4.2], "140 to 160": [3.9, 0.053, 1.6, 0.22, 5.9], "160 to 180": [5.4, 0.046, 1.8, 0.21, 7.9], "180 to 200": [5.9, 0.041, 1.8, 0.2, 11.3], "200 to 220": [6.5, 0.035, 1.6, 0.19, 11.7], "220 to 240": [7.3, 0.03, 1.5, 0.19, 9.9], "240 to 260": [9.3, 0.034, 2.2, 0.22, 15.4], "260 to 280": [7.4, 0.027, 1.4, 0.16, 11.2], "280 to 300": [3.5, 0.012, 0.3, 0.08, 4.5], "300 to 320": [0.6, 0.005, 0.0, 0.04, 1.4]}}, "dielectric_response": {"method": "Perturbation theory in r²SCAN+rVV10 by our DFT code, on one shifted k-point, with the ions' part from the harmonic modes at Γ. One soft mode can dominate that part in a cell, so these are medians over cells 1, 2, 5 and 6.", "known_error": "These weren't checked against measurements, and defect levels in a quenched cell's gap can inflate them. In 99 chalcogenide cells the electronic constant was a median 6% above that of a method in VASP, and the static one 9%. In cells 1, 2, 5 and 6, the program warned that the k-points may be too few for this response.", "electronic_dielectric_constant": 13.6, "static_dielectric_constant": 20.6, "mean_born_charges_e": {"As": -0.31, "Ge": 1.97, "Se": -1.95}}, "run_times": ["r²SCAN+rVV10 relaxation, perturbation theory with a field and Allen–Feldman sums in our DFT code, 4 runs (100 atoms): 842 to 982 s each on 16 vCPUs (AMD EPYC).", "r²SCAN+rVV10 relaxation, perturbation theory and Allen–Feldman sums in our DFT code, 2 runs (100 atoms): 881 to 1,363 s each on 16 vCPUs (AMD EPYC)."]}